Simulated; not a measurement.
{"formula": "Ca2FeZnN", "space_group": "P4/mmm", "property": "optical response and colour of a metal", "method": {"name": "r²SCAN", "program": "dft", "known_error": "In our tests on 21 metals, its reflectance near 633 nm missed the measured one by 4 percentage points in the median, but by 19 to 28 in copper, TiN and AuAl₂, and in an earlier test by 38 in VN."}, "notes": ["The spectrum is that of independent particles, without local fields or spin–orbit coupling. The free electrons' damping isn't calculated, but taken as 0.1 eV. The transitions between bands are smeared by 0.1 eV, and their lifetimes, which would smooth peaks and dips, are left out.", "A reflectance is a flat surface's at normal incidence, and the colour is that of its mirror reflection in daylight. They and ε are means over polarisations. The film is free-standing and has that mean ε, and the sunlight is AM1.5G. The sphere is far smaller than the wavelength, and a value for a range is a mean over photon energy.", "These are the figures of the magnetic order that is given, and can change much with that order. The plasma energy and colour can be far off if the moments are false.", "The lowest plasmon is taken as the first energy at which ε₁ rises through zero with an ε₂ under 2, or under 5 if that zero is sharp. The strongest peak of energy loss can lie far higher. Over 8 eV ε₁ often grazes zero, so the plasmon can be many eV wide, and another zero could have counted. Its energy hasn't been tested against measurement.", "The remaining notes are on the crystal's structure and ground state.", "r²SCAN can give a metal moments that are too large, or that the real one lacks, and can choose the wrong order.", "r²SCAN puts the magnetic metals Cr, Fe and Co too low in energy beside many of their compounds, so this crystal's energy above the hull may be too high."], "values": {"unscreened_plasma_energy_of_free_electrons_eV": 3.13, "least_unscreened_plasma_energy_over_polarisations_eV": 2.48, "polarisation_of_plasmon_and_onset": "along c", "lowest_plasmon_eV": 12.75, "interband_onset_eV": null, "reflectance_percent": {"450 nm": 41, "550 nm": 45, "633 nm": 44, "650 nm": 44}, "permittivity_at_633_nm": {"ε1": 1.6, "ε2": 12}, "interband_ε2": {"0.5 eV": 39, "0.75 eV": 20, "1 eV": 14, "1.25 eV": 12, "1.5 eV": 11, "2 eV": 12, "3 eV": 5.8, "5 eV": 4.3}, "colour_CIELAB": {"L*": 73, "a*": -3, "b*": 5, "C*": 6}, "sunlight_absorbed_by_an_opaque_piece_percent": 51, "daylight_through_a_10_nm_film_percent": 38, "width_of_hyperbolic_range_eV": 0.0, "absorption_of_a_small_sphere_in_water_um2_per_um3": {"400 to 700 nm": 27, "700 to 1350 nm": 11}, "mean_interband_ε2_from_800_to_2500_nm": 18}, "structure": {"cell": {"a": 5.017, "c": 3.674}, "sites": [["Ca", "2e", 0, 0.5, 0.5], ["Fe", "1a", 0, 0, 0], ["Zn", "1c", 0.5, 0.5, 0], ["N", "1b", 0, 0, 0.5]], "relaxed_in": "r²SCAN", "starting_structure": "a calculated one from the Alexandria database"}, "ground_state": {"method": "r²SCAN", "program": "dft", "energy_above_hull_meV_per_atom": 99, "magnetic_order": "antiferromagnetic"}, "notes_on_the_results": {"notes": ["The free electrons' plasma energy is 3.13 eV (2.5 across c and 4.1 along c). The plasmon is given for light polarised along c, where the crystal conducts best. That polarisation's ε₁ first rises through zero at 1.38 eV, but with an ε₂ of 5.0 that is too damped to count as a plasmon. The lowest zero that is sharp, or has little loss, is the plasmon at 12.75 eV.", "Up to 8 eV, the mean ε₂ of the transitions between bands has local peaks of 7.7 at 3.8 eV and 3.4 at 7.0 eV. For light polarised along c, the ε₂ of the transitions between bands is already over 1 at 0.3 eV, the lowest energy that is looked at, so no onset is given. A clear window, in which it stays under 1 just above the plasmon, is looked for only where the plasmon lies under 5 eV.", "At 633 nm, by axis, ε is −1.1 + 12i across c and 7.2 + 12i along c. Depending on the polarisation, it reflects 47% across c and 40% along c, a contrast of 7 points.", "Between 0.5 and 5 eV, a small sphere of it in water absorbs with its most prominent peak at 2.84 eV, where its cross-section for each volume is 42 μm² per μm³ and ε is −1.2 + 5.7i for the polarisation that absorbs most. By 5 eV that cross-section has risen further, to 95. The sphere's plasmon needs ε₁ near −3.5 and a small ε₂.", "From 1.39 eV to 2.26 eV, ε₁ is negative for one polarisation and positive for another, and that is the widest of several such stretches. But to count as hyperbolic it has to be larger in size than ε₂ in both, and no such range is 0.05 eV wide. Within that stretch it comes nearest at 2.16 eV, where ε is −2.0 + 9.8i across c and 3.3 + 16i along c."]}, "run_times": {"this_property": ["r²SCAN single point with independent-particle optics (10 atoms, 8×8×8 k-mesh, 140 bands, k·p interpolation between the k-points, spin-polarised): 51 s on 16 vCPUs (AMD EPYC)."]}}